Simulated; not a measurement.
{"formula": "CrMn3N", "space_group": "Pmn2_1", "property": "orbital make-up of the electronic states", "method": {"name": "r²SCAN, with Löwdin's projections of the states", "program": "our DFT code", "known_error": "In our tests on 61 crystals, our DFT code and VASP agreed within 0.05 eV on a centre and 1 point on a share nine times in ten, but another choice of orbitals often changes a share by 10 to 60% of itself, and typically moves a centre by 0.1 eV, or by 0.3 for an early metal's d and 0.7 for a metal's p."}, "notes": ["Our DFT code projects the states on free atoms' orbitals, made orthogonal by Löwdin's method, and our own script averages over energy, so counts and shares are approximate.", "A shell's centre is the mean energy of the middle 80% of its filled states, over all its element's atoms, and its marks are the means around their 10% and 90% points. Its count includes its share of the bonds, so a formally empty shell has one too.", "What a shell has below the lowest energy that is counted, as in the 2s bands of N, O and F, is left out, so its count can be short.", "Energies are from the Fermi level, and states are counted down to −12 eV. A shell may have gaps between its marks, so its centre is a mean and needn't be a level. Weight in a distant band can pull a mark far out, and the centre too.", "Densities of states are of both spins, and are converged to about 5%, except beside narrow peaks and in dips. Those at the Fermi level are averaged over about 0.1 eV, so beside a steep edge they take in its tail.", "The rest of the states lies in shells that aren't named, such as most elements' outer s, or in no orbital, as between the atoms. Most metals' empty p shells aren't projected on, so their neighbours' counts and shares take in part of that weight.", "The remaining notes are on the crystal's structure and ground state.", "A non-collinear magnetic order, of which none was calculated, may be lower.", "r²SCAN can give a metal moments that are too large, or that the real one lacks, and can choose the wrong order.", "r²SCAN's large moments on Mn made several metals' volumes over 5% too large in our tests."], "structure": {"cell": {"a": 5.724, "b": 4.784, "c": 4.531}, "sites": [["Cr", "2a", 0, 0.1777, 0], ["Mn", "2a", 0, 0.8242, 0.4797], ["Mn", "4b", 0.2504, 0.6905, 0.9772], ["N", "2a", 0, 0.496, 0.7304]], "relaxed_in": "r²SCAN", "starting_structure": "a calculated one from the Alexandria database"}, "values": {"filled_shells": {"Cr 3d": {"electrons_per_atom": 5.0, "centre_eV": -2.34, "lower_mark_eV": -4.8, "upper_mark_eV": -0.9}, "Mn 3d": {"electrons_per_atom": 5.5, "centre_eV": -3.29, "lower_mark_eV": -5.3, "upper_mark_eV": -1.3}, "N 2p": {"electrons_per_atom": 4.4, "centre_eV": -6.09, "lower_mark_eV": -7.5, "upper_mark_eV": -2.3}}, "states_at_the_fermi_level_per_eV_per_atom": 0.55, "mean_states_per_eV_per_atom_in_ranges_from_the_fermi_level": {"−1.5 to 0 eV": 0.52, "−0.3 to 0 eV": 0.47, "0 to 0.3 eV": 0.58, "0 to 1.5 eV": 0.9}, "shares_at_the_fermi_level_percent": {"Mn 3d": 56, "Cr 3d": 22, "N 2p": 3, "the rest": 19}, "states_at_the_fermi_level_per_eV_per_atom_of_its_element": {"Cr 3d": 0.61, "Mn 3d": 0.52, "N 2p": 0.078}}, "ground_state": {"method": "r²SCAN", "program": "our DFT code", "energy_above_hull_meV_per_atom": 92, "magnetic_order": "ferrimagnetic", "kind_of_order_is_decided_in_this_method": false}, "notes_on_the_results": {"notes": ["Within 1.5 eV of the Fermi level the density of states, per eV and atom and averaged over about 0.1 eV, is highest (1.48) at +1.35 eV. Within 1.5 eV of the Fermi level it is lowest (0.40) at −0.35 eV.", "The remaining notes are on the crystal's structure and ground state.", "Against the structure on which the magnetic orders were first compared, the lowest one's relaxation shifts atoms by up to 0.09 Å."]}, "run_times": {"this_property": ["Our DFT code, r²SCAN single point with density of states (10 atoms, 384 k-points, 2,520-point k-mesh for the density of states, spin-polarised): 2.3 min on 16 vCPUs (AMD EPYC)."]}}